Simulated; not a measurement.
{"material": "amorphous SiO₂/largely crystalline HfO₂ with an oxide layer of Zr", "family": "dipole layers between amorphous silica and largely crystalline hafnia", "design": {"dopant": "Zr", "codopant": null, "share": 50}, "added_cations_1e14_per_cm2": {"Zr": 7.26}, "method": "Learned potentials made this structure. NEP89 quenched the two films, and PET-MAD relaxed them, and then, with every mass set to 25 u, melted the middle of the stack at 5000 K, held it at 3200 K for 4.5 ps, cooled it to 1400 K in 9 ps and then to 100 K, and relaxed it. r²SCAN at 500 eV (PAW, Γ point, dipole correction) then relaxed it for up to 12 steps, towards 0.12 eV/Å. Atoms tagged 0 stayed where the potentials put them, and those tagged 2 moved as one body. The undoped stacks' and crystalline oxides' values were calculated beforehand in the DFT code, with the same PAW files. A threshold shift is the vacuum step of a blank, which is the same stack with a layer of HfO₂, less this stack's.", "check_against_measurements": "This method missed its check: for six elements, differences between mean shifts were 0.32 V off, where 0.25 was allowed and predicting no change gives 0.44. That supports a large change's direction, and not its size. The other quantities are unchecked. No measured shift was compared for Zr.", "limits": "There is no silicon channel, gate metal or fixed charge, and the layer was put at the interface by hand. The potentials have no explicit long-range electrostatics. PET-MAD's energies favour large dipoles more than r²SCAN's do, so it probably exaggerates differences between layers. The slab's free faces can set its gap. The melt's height is fixed by an assumed volume for each oxide, which the added thickness mostly repeats.", "note": "This is one small glass. Its step scatters from glass to glass by 0.6 to 1.2 V, depending on the layer, so only the mean of many is a prediction. A state's shares are as the DFT code divides it among the atoms, and another division would give other shares.", "zero_of_the_shifts": "The blank only adds HfO₂ to HfO₂, which should shift nothing, yet its vacuum step lies 0.26 ± 0.05 V from that of the stack with no layer, for an unknown cause. So the zero of these shifts is unsure by about that much, and those from the blank were mostly more negative than the measured ones. This layer's mean shift is negative from the blank and positive from the stack with no layer, so the calculation doesn't show which way it moves a threshold.", "threshold_shift_of_all_cells_V": {"mean": -0.075, "standard_error": 0.065, "cells": 125, "mean_from_the_stack_with_no_layer": 0.199}, "r2SCAN": {"vacuum_step_hafnia_less_silica_eV": -0.934, "slab_gap_eV": 4.275, "highest_filled_state_shares": {"O": 0.96, "Si": 0.0, "Hf": 0.04, "Zr": 0.0}, "lowest_empty_state_shares": {"O": 0.34, "Si": 0.0, "Hf": 0.13, "Zr": 0.52}, "threshold_shift_V": -0.659, "largest_force_left_eV_per_angstrom": 0.054, "dopants": {"Zr": {"effective_coordination_number": 4.7, "oxygen_bond_angstrom": 2.033, "share_of_its_oxygens_on_Si": 0.2, "share_of_its_oxygens_on_Hf": 0.6}}, "Si_O_Si_bridges": 45, "oxygens_on_one_Si": 6, "O_O_bonds": 0}, "structure_from_the_learned_potentials": {"cell_angstrom": [10.5, 10.5, 29.0], "elements": "O O O Si O Si O Si O O O Si Si O Si O Si O O Si O O O Si Si O O O Si Si O Si O Si O Si O Si O Si O O Si O Si O O O O Si O O O O O O O O O O Si O Si O Si O O O O O Si O O O O O Hf O Hf Hf Hf Hf O O O O Hf O O Hf O O Hf O O Hf O O Hf O O O Hf O O O O Hf O Hf Hf O O O Hf O Hf O Hf O Hf O O Hf O O O O O O O O O O Hf Hf O Hf O Hf O O Hf O O O O Zr Zr O O Zr O O O Zr Zr O Zr O O O Zr O O Zr O O", "tags": "000101100101110000010110110111000110101010011011010010101100001101010001111121112211212122222212221121112121221222111212111222212112112122122112111111111111111111111111", "positions_angstrom": [[5.747, 2.725, 7.551], [1.735, 3.892, 5.582], [0.318, 4.396, 7.729], [6.426, 2.91, 8.992], [6.294, 5.914, 7.411], [5.144, 3.714, 11.676], [2.017, 4.464, 10.029], [0.259, 4.372, 6.101], [9.318, 0.576, 5.32], [8.527, 5.353, 12.208], [5.131, 6.697, 5.315], [0.386, 8.543, 11.989], [0.757, 5.061, 9.152], [3.781, 9.613, 14.241], [8.843, 1.992, 5.981], [10.344, 5.91, 5.698], [7.461, 5.685, 8.513], [9.013, 8.357, 5.96], [1.593, 8.544, 7.684], [6.312, 8.842, 11.12], [6.5, 4.325, 5.36], [5.72, 8.78, 9.602], [9.721, 9.351, 12.743], [5.953, 2.95, 5.962], [1.571, 8.127, 9.249], [4.971, 8.952, 12.015], [3.918, 0.04, 8.547], [9.984, 5.018, 10.167], [10.089, 5.449, 11.736], [4.284, 8.948, 8.88], [9.634, 3.344, 5.491], [9.035, 6.769, 6.162], [1.346, 0.962, 8.353], [2.345, 4.82, 11.615], [5.76, 2.527, 12.592], [6.416, 5.857, 5.782], [0.639, 8.841, 10.387], [2.049, 9.017, 6.202], [7.093, 1.515, 9.435], [10.226, 0.905, 8.384], [7.243, 6.319, 9.946], [4.352, 7.884, 7.654], [3.193, 3.701, 6.31], [1.163, 6.602, 9.038], [7.21, 6.048, 11.542], [0.735, 9.336, 5.344], [3.076, 8.395, 9.831], [7.069, 7.615, 11.943], [9.304, 1.963, 7.55], [7.224, 1.954, 13.089], [8.743, 6.346, 7.735], [9.842, 10.011, 7.657], [1.737, 8.885, 12.911], [4.4, 3.028, 5.397], [7.464, 9.974, 11.021], [3.531, 5.275, 6.791], [5.329, 3.36, 10.104], [3.566, 3.821, 12.037], [7.236, 1.981, 5.646], [2.794, 10.474, 6.309], [9.833, 9.723, 6.057], [7.792, 6.409, 5.207], [8.116, 0.873, 10.51], [5.622, 4.729, 15.865], [3.943, 6.858, 6.417], [9.612, 0.835, 9.885], [7.516, 4.09, 8.83], [0.01, 6.974, 12.025], [2.828, 7.73, 5.604], [3.059, 2.506, 7.432], [2.815, 0.906, 7.662], [8.205, 1.818, 11.81], [2.405, 5.801, 19.733], [3.142, 7.572, 17.645], [1.081, 6.353, 15.517], [9.307, 8.095, 15.719], [0.383, 5.648, 23.363], [0.148, 0.136, 18.584], [7.383, 2.68, 19.364], [0.619, 1.925, 19.394], [2.134, 8.312, 22.258], [7.381, 5.648, 23.363], [5.101, 5.752, 19.689], [2.011, 8.27, 20.103], [7.383, 6.901, 21.779], [4.052, 9.659, 18.9], [9.132, 8.312, 22.261], [5.392, 3.034, 20.179], [7.38, 4.177, 21.975], [5.629, 3.061, 22.265], [0.381, 9.427, 21.975], [9.13, 4.5, 23.79], [7.383, 0.396, 23.369], [7.38, 1.65, 21.787], [9.025, 7.347, 20.026], [0.382, 0.395, 23.369], [5.636, 9.749, 23.79], [2.132, 4.498, 23.792], [3.732, 4.26, 19.442], [5.764, 8.184, 20.131], [7.384, 9.429, 21.972], [4.007, 2.414, 18.172], [7.157, 6.5, 19.651], [3.61, 4.827, 17.528], [5.627, 1.693, 23.741], [7.719, 2.605, 17.466], [2.13, 6.941, 23.73], [0.429, 6.762, 19.587], [5.632, 6.944, 23.733], [3.88, 5.648, 23.361], [7.486, 3.693, 15.842], [3.878, 4.175, 21.973], [9.13, 9.747, 23.793], [9.133, 1.691, 23.741], [1.975, 9.494, 18.395], [6.173, 0.778, 19.319], [6.178, 6.809, 15.875], [2.129, 1.688, 23.743], [9.668, 9.604, 17.136], [5.629, 4.503, 23.787], [4.186, 1.16, 19.721], [6.721, 8.286, 14.684], [1.433, 9.812, 16.396], [2.13, 3.058, 22.268], [0.381, 6.9, 21.778], [3.882, 6.901, 21.777], [2.134, 9.746, 23.788], [2.218, 3.063, 20.166], [9.134, 6.942, 23.735], [6.922, 0.448, 13.712], [5.599, 9.84, 16.638], [0.382, 1.648, 21.786], [0.382, 8.06, 18.027], [6.442, 7.317, 17.79], [9.13, 3.06, 22.266], [3.85, 7.34, 19.572], [3.879, 1.649, 21.785], [5.634, 8.312, 22.258], [7.51, 4.68, 19.2], [3.884, 0.396, 23.368], [3.886, 9.428, 21.974], [9.271, 2.633, 20.058], [6.205, 9.464, 18.47], [0.382, 4.175, 21.976], [0.858, 4.59, 12.356], [4.185, 6.917, 14.802], [5.845, 2.196, 15.597], [2.882, 6.149, 16.17], [1.985, 0.011, 14.681], [9.022, 0.153, 15.566], [2.585, 4.074, 15.347], [0.823, 3.091, 15.651], [7.867, 5.795, 15.842], [0.876, 1.587, 14.37], [5.925, 5.14, 11.965], [4.189, 3.15, 16.283], [3.615, 7.929, 13.01], [8.123, 9.502, 18.262], [5.262, 0.299, 15.049], [2.234, 0.6, 19.636], [3.42, 1.318, 15.452], [9.679, 4.167, 15.752], [8.4, 9.336, 14.278], [0.954, 2.555, 17.519], [2.892, 6.309, 11.999], [9.846, 6.182, 16.436], [7.934, 2.961, 14.082], [10.316, 5.49, 18.22]]}, "structure_after_r2SCAN": {"cell_angstrom": [10.5, 10.5, 29.0], "elements": "O O O Si O Si O Si O O O Si Si O Si O Si O O Si O O O Si Si O O O Si Si O Si O Si O Si O Si O Si O O Si O Si O O O O Si O O O O O O O O O O Si O Si O Si O O O O O Si O O O O O Hf O Hf Hf Hf Hf O O O O Hf O O Hf O O Hf O O Hf O O Hf O O O Hf O O O O Hf O Hf Hf O O O Hf O Hf O Hf O Hf O O Hf O O O O O O O O O O Hf Hf O Hf O Hf O O Hf O O O O Zr Zr O O Zr O O O Zr Zr O Zr O O O Zr O O Zr O O", "tags": "000101100101110000010110110111000110101010011011010010101100001101010001111121112211212122222212221121112121221222111212111222212112112122122112111111111111111111111111", "positions_angstrom": [[5.747, 2.725, 7.551], [1.735, 3.892, 5.582], [0.318, 4.396, 7.729], [6.382, 2.957, 9.0], [6.294, 5.914, 7.411], [5.052, 3.844, 11.607], [1.959, 4.55, 10.036], [0.259, 4.372, 6.101], [9.318, 0.576, 5.32], [8.452, 5.448, 12.201], [5.131, 6.697, 5.315], [0.241, 8.661, 11.907], [0.69, 5.098, 9.154], [3.559, 9.91, 14.053], [8.843, 1.992, 5.981], [10.344, 5.91, 5.698], [7.461, 5.685, 8.513], [9.013, 8.357, 5.96], [1.593, 8.544, 7.684], [6.247, 8.937, 11.096], [6.5, 4.325, 5.36], [5.703, 8.795, 9.573], [9.564, 9.471, 12.626], [5.953, 2.95, 5.962], [1.522, 8.156, 9.248], [4.901, 9.13, 11.949], [3.918, 0.04, 8.547], [9.908, 5.035, 10.156], [10.006, 5.544, 11.706], [4.258, 8.947, 8.876], [9.634, 3.344, 5.491], [9.035, 6.769, 6.162], [1.346, 0.962, 8.353], [2.27, 4.967, 11.614], [5.673, 2.631, 12.467], [6.416, 5.857, 5.782], [0.572, 8.941, 10.312], [2.049, 9.017, 6.202], [7.03, 1.566, 9.462], [10.226, 0.905, 8.384], [7.228, 6.36, 9.922], [4.352, 7.884, 7.654], [3.193, 3.701, 6.31], [1.043, 6.652, 9.041], [7.143, 6.136, 11.519], [0.735, 9.336, 5.344], [3.038, 8.401, 9.823], [6.98, 7.699, 11.91], [9.304, 1.963, 7.55], [7.126, 2.098, 13.019], [8.743, 6.346, 7.735], [9.842, 10.011, 7.657], [1.569, 9.04, 12.814], [4.4, 3.028, 5.397], [7.418, 10.046, 11.011], [3.531, 5.275, 6.791], [5.247, 3.487, 10.033], [3.492, 3.961, 12.019], [7.236, 1.981, 5.646], [2.794, 10.474, 6.309], [9.833, 9.723, 6.057], [7.792, 6.409, 5.207], [8.086, 0.941, 10.514], [5.374, 4.981, 15.646], [3.943, 6.858, 6.417], [9.577, 0.873, 9.873], [7.516, 4.09, 8.83], [-0.114, 7.087, 11.922], [2.828, 7.73, 5.604], [3.059, 2.506, 7.432], [2.815, 0.906, 7.662], [8.173, 1.905, 11.798], [2.092, 6.109, 19.565], [2.801, 7.875, 17.51], [0.79, 6.636, 15.368], [9.035, 8.332, 15.598], [0.044, 5.975, 23.205], [-0.185, 0.443, 18.428], [7.059, 2.983, 19.229], [0.293, 2.233, 19.227], [1.794, 8.639, 22.1], [7.042, 5.976, 23.205], [4.774, 6.064, 19.594], [1.691, 8.586, 19.952], [7.044, 7.228, 21.621], [3.726, 9.985, 18.717], [8.793, 8.639, 22.103], [5.052, 3.344, 20.023], [7.041, 4.504, 21.817], [5.29, 3.388, 22.107], [0.042, 9.754, 21.817], [8.791, 4.828, 23.632], [7.044, 0.723, 23.211], [7.041, 1.977, 21.629], [8.693, 7.623, 19.84], [0.043, 0.722, 23.211], [5.297, 10.076, 23.632], [1.793, 4.826, 23.635], [3.414, 4.58, 19.281], [5.435, 8.519, 19.978], [7.045, 9.757, 21.814], [3.69, 2.715, 17.994], [6.818, 6.798, 19.502], [3.414, 5.154, 17.366], [5.288, 2.02, 23.583], [7.451, 2.875, 17.343], [1.791, 7.268, 23.573], [0.121, 7.073, 19.441], [5.292, 7.271, 23.575], [3.541, 5.975, 23.203], [7.242, 3.95, 15.721], [3.539, 4.502, 21.815], [8.791, 10.074, 23.635], [8.794, 2.018, 23.583], [1.666, 9.807, 18.238], [5.843, 1.094, 19.158], [5.892, 7.054, 15.773], [1.79, 2.016, 23.586], [9.37, 9.887, 16.982], [5.29, 4.83, 23.629], [3.848, 1.485, 19.56], [6.491, 8.453, 14.544], [1.172, 10.125, 16.24], [1.79, 3.385, 22.11], [0.042, 7.227, 21.62], [3.543, 7.228, 21.62], [1.795, 10.073, 23.63], [1.901, 3.368, 20.0], [8.795, 7.269, 23.577], [6.734, 0.619, 13.623], [5.307, 10.103, 16.455], [0.042, 1.975, 21.628], [0.072, 8.354, 17.876], [6.074, 7.619, 17.671], [8.791, 3.387, 22.109], [3.533, 7.657, 19.428], [3.54, 1.976, 21.628], [5.295, 8.639, 22.101], [7.152, 4.979, 19.022], [3.545, 0.723, 23.21], [3.547, 9.755, 21.816], [8.945, 2.952, 19.908], [5.877, 9.784, 18.309], [0.043, 4.502, 21.818], [0.786, 4.731, 12.356], [3.923, 7.202, 14.71], [5.6, 2.472, 15.454], [2.577, 6.448, 16.048], [1.739, 0.292, 14.514], [8.798, 0.372, 15.358], [2.311, 4.374, 15.224], [0.558, 3.365, 15.474], [7.589, 6.048, 15.848], [0.624, 1.854, 14.198], [5.845, 5.248, 11.918], [3.935, 3.448, 16.118], [3.469, 8.166, 12.923], [7.792, 9.791, 18.053], [5.017, 0.597, 14.886], [1.903, 0.916, 19.477], [3.167, 1.622, 15.252], [9.424, 4.458, 15.603], [8.18, 9.496, 14.126], [0.657, 2.842, 17.351], [2.79, 6.466, 11.958], [9.578, 6.443, 16.337], [7.774, 3.143, 14.009], [10.081, 5.744, 18.105]]}, "run_times": ["melt and quench of 2 cells with the learned potential PET-MAD, 64 runs (168 atoms): 2,068 to 5,684 s each on 4 vCPUs (AMD EPYC, Intel Xeon).", "r²SCAN relaxation, 127 runs (168 atoms): 86 to 1,013 s each on 16 vCPUs (AMD EPYC, Intel Xeon).", "HSE06 single point, 4 runs (168 atoms): 453 to 601 s each on 16 vCPUs (AMD EPYC)."]}